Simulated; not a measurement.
{"formula": "La2Au4Zn3In", "space_group": "P-4m2", "property": "plasma frequency and Fermi velocity", "method": {"name": "r²SCAN", "program": "The DFT code and BoltzTraP2 26.3.1", "known_error": "In our tests on 28 metals, its plasma frequencies missed the measured ones by 13% in the median and were mostly too high, most of all in the magnets Fe and FeSn, at 1.7 and 2.6 times the measured."}, "notes": ["BoltzTraP2 interpolated the bands from 1507 irreducible k-points. The sums over the Fermi surface are at 300 K, without spin–orbit coupling. The plasma frequency is Drude's, unscreened. All electrons are taken to have one mean free path λ, which isn't calculated. Correlations that make electrons heavier are left out."], "structure": {"cell": {"a": 4.504, "c": 10.624}, "sites": [["La", "2g", 0, 0.5, 0.2411], ["Au", "1a", 0, 0, 0], ["Au", "1b", 0.5, 0.5, 0], ["Au", "2g", 0, 0.5, 0.6435], ["Zn", "1c", 0.5, 0.5, 0.5], ["Zn", "2g", 0, 0.5, 0.8793], ["In", "1d", 0, 0, 0.5]], "relaxed_in": "r²SCAN", "starting_structure": "a calculated one from the Alexandria database"}, "values": {"plasma_frequency_eV": 4.32, "rms_fermi_velocity_1e5_m_per_s": 4.69, "resistivity_times_mean_free_path_1e-16_ohm_m2": 13.3, "lowest_plasma_frequency_eV": 3.3, "highest_plasma_frequency_eV": 4.75, "resistivity_times_mean_free_path_along_best_axis_1e-16_ohm_m2": 10.7, "resistivity_times_mean_free_path_along_worst_axis_1e-16_ohm_m2": 25.9}, "ground_state": {"method": "r²SCAN", "program": "dft", "energy_above_hull_meV_per_atom": 20, "magnetic_order": "none"}, "notes_on_the_results": {"notes": ["The plasma frequency is 4.75 eV in the ab plane and 3.30 along c, with a root mean square of 4.32. On their own k-mesh, these sums have 0.70 states per eV and atom at the Fermi level.", "The resistivity times λ is 10.7 × 10⁻¹⁶ Ω m² in the ab plane and 25.9 along c, with a harmonic mean of 13.3."]}, "run_times": {"this_property": ["r²SCAN single point with band energies (10 atoms, 196 k-points, bands at 42 k-points): 26 s on 4 vCPUs (AMD EPYC).", "r²SCAN single point with band energies, 9 runs (10 atoms, 196 k-points): from 15 s (bands at 105 k-points) to 42 s (bands at 654 k-points) on 16 vCPUs (AMD EPYC), summing to 4.8 min.", "BoltzTraP2, band interpolation and Boltzmann transport, 5 runs (10 atoms, 10 bands): from 7 s (42 irreducible k-points) to 19 s (1,507 irreducible k-points) on 4 vCPUs (Intel Xeon), summing to 52 s.", "Together these used 82 vCPU-minutes."]}}